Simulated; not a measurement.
{"formula": "Al2O3", "space_group": "C2/m", "property": "infrared spectrum", "method": {"name": "r²SCAN, from the harmonic vibrations at Γ and the Born charges", "program": "dft", "known_error": "In our tests of r²SCAN on 200 measured infrared and Raman lines of 41 crystals, half of the frequencies were within 1.6% and nine in ten within 7%, soft ones worst, but no intensity was compared with a measurement."}, "notes": ["By symmetry, the optical modes are 10Ag + 5Bg, seen in Raman spectra alone; and 4Au + 8Bu, seen in infrared spectra alone.", "The lines are at their harmonic, transverse frequencies. Stability away from Γ wasn't calculated. Only some are described one by one, mostly the strongest. Intensities are areas, averaged over directions and for a mole of the formula as it's written. A relative one has the largest as 100, and is null where symmetry forbids the line. Brackets give the direction of the field that is absorbed. Only the main shares of the kinetic energy are given. A line with no motion named may still stretch bonds.", "The remaining notes are on the crystal's structure and ground state.", "A real form can lie above another if it is made at high pressure or temperature. DFT can also misrank two forms, as r²SCAN puts rutile above anatase, and hcp Co above bcc.", "The gap in r²SCAN is typically 20 to 30% too narrow, by our tests."], "caution": "Some of these results are doubtful; see the notes after them.", "values": {"infrared_active_lines": 12, "strongest_line_cm-1": 514, "its_intensity_km_per_mol": 722, "total_intensity_km_per_mol": 3827, "highest_polar_longitudinal_frequency_cm-1": 961, "lines": [{"frequency_cm-1": 198, "symmetry": "Bg", "relative_intensity": null, "raman_active": true, "kinetic_energy": "Al 66%, O 34%"}, {"frequency_cm-1": 317, "symmetry": "Bu (⊥ b)", "relative_intensity": 38, "raman_active": false, "kinetic_energy": "O 83%, Al 17%"}, {"frequency_cm-1": 350, "symmetry": "Au (∥ b)", "relative_intensity": 32, "raman_active": false, "kinetic_energy": "O 91%"}, {"frequency_cm-1": 513, "symmetry": "Au (∥ b)", "relative_intensity": 90, "raman_active": false, "kinetic_energy": "O 69%, Al 31%", "motion": "stretches Al–O"}, {"frequency_cm-1": 514, "symmetry": "Bu (⊥ b)", "relative_intensity": 100, "raman_active": false, "kinetic_energy": "O 71%, Al 29%", "motion": "stretches Al–O"}, {"frequency_cm-1": 583, "symmetry": "Bu (⊥ b)", "relative_intensity": 30, "raman_active": false, "kinetic_energy": "Al 86%"}, {"frequency_cm-1": 666, "symmetry": "Bu (⊥ b)", "relative_intensity": 87, "raman_active": false, "kinetic_energy": "O 67%, Al 33%", "motion": "stretches Al–O"}, {"frequency_cm-1": 785, "symmetry": "Au (∥ b)", "relative_intensity": 59, "raman_active": false, "kinetic_energy": "O 69%, Al 31%", "motion": "stretches Al–O"}, {"frequency_cm-1": 827, "symmetry": "Bu (⊥ b)", "relative_intensity": 38, "raman_active": false, "kinetic_energy": "O 80%, Al 20%", "motion": "stretches Al–O"}, {"frequency_cm-1": 843, "symmetry": "Ag", "relative_intensity": null, "raman_active": true, "kinetic_energy": "O 82%, Al 18%", "motion": "stretches Al–O"}], "all_absorbing_lines_cm-1": [276, 317, 350, 360, 451, 513, 514, 583, 666, 757, 785, 827], "their_relative_intensities": [0, 38, 32, 27, 3, 90, 100, 30, 87, 25, 59, 38]}, "structure": {"cell": {"a": 11.807, "b": 2.909, "c": 5.62, "beta": 104.06}, "sites": [["Al", "4i", 0.0904, 0, 0.2957], ["Al", "4i", 0.342, 0, 0.1828], ["O", "4i", 0.1606, 0, 0.6089], ["O", "4i", 0.1734, 0, 0.067], ["O", "4i", 0.4951, 0, 0.7572]], "relaxed_in": "r²SCAN", "starting_structure": "a measured one from the Crystallography Open Database"}, "ground_state": {"method": "r²SCAN", "program": "dft", "energy_above_hull_meV_per_atom": 20, "magnetic_order": "none"}, "notes_on_the_results": {"notes": ["The second strongest line, at 513 cm⁻¹, is 90% as strong as the strongest, so a small error could make them change places.", "The Born charges, as means over directions and each element's atoms, are 2.87 for Al and −1.91 for O.", "The remaining notes are on the crystal's structure and ground state.", "The crystal lies 20 meV per atom above another structure of this formula, a measured one (COD 2300448) in space group R-3c."]}, "run_times": {"this_property": ["r²SCAN DFPT Γ-point phonons, permittivity and Born charges with their ground state (10 atoms, 96 k-points, 288-point k-mesh for the field's response in a reduced basis): 64 s on 16 vCPUs (AMD EPYC)."]}}